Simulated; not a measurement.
{"formula": "SiC", "space_group": "F-43m", "property": "the elastic constants, and the bulk, shear and Young's moduli", "method": {"name": "small strains, starting from the crystal as relaxed in SCAN", "program": "VASP 6.6.1", "run_in": "SCAN", "as_run": ["VASP strained the relaxed crystal, in SCAN."], "in_general": "The cell is strained slightly along each independent direction, its atoms are relaxed, and the elastic constants are read from the stresses, in the ground state's own method and magnetic order. The moduli are Hill's means for a dense polycrystal at 0 K. They say how a perfect crystal gives at first, and nothing of when it yields or breaks. Our DFT code, VASP or ABINIT gives the forces and stresses, and our own scripts fit the constants to them. Outside our DFT code they also relax the atoms, and they correct VASP's stress for its cutoff."}, "notes": ["VASP strained the relaxed crystal, in SCAN."], "structure": {"cell": {"a": 4.352}, "sites": [["Si", "4a", 0, 0, 0], ["C", "4c", 0.25, 0.25, 0.25]], "relaxed_in": "SCAN", "starting_structure": "a measured one from the Crystallography Open Database"}, "values": {"bulk_modulus_in_GPa": 226, "shear_modulus_in_GPa": 204, "Young's_modulus_in_GPa": 471}, "notes_on_the_results": {"notes": ["Elastic constants in GPa (atoms relaxed under strains of about 1%): C₁₁ = 414, C₁₂ = 132, C₄₄ = 261.", "A polycrystal, by Hill's mean: bulk modulus 226 GPa, shear modulus 204 GPa, Young's modulus 471 GPa, Poisson's ratio 0.15."]}, "run_times": {"this_calculation": ["The learned potential PET-OMat, finite-difference Hessian to precondition DFT's relaxation, 2 runs (2 atoms): 11 s each on 4 vCPUs (AMD EPYC).", "VASP, SCAN relaxation in a fixed cell for the elastic constants, 2 runs (2 atoms, 10×10×10 k-mesh, 2 steps): 33 to 37 s each on 4 vCPUs (AMD EPYC).", "Together these used 6.1 vCPU-minutes."]}}